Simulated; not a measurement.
{"film": "amorphous In–Ga–Zn oxide (In:Ga:Zn = 2:3:1)", "defect": "an oxygen vacancy", "method": "Plane-wave PAW DFT in VASP 6.6.1, with the potentials In_d, Ga_d_GW, Zn, O and H, at 450 eV, in a periodic amorphous cell of about 72 metal atoms, made self-consistent at the one k-point (¼, ¼, ¼). Each run begins with a rough one in PBEsol, which in a charged cell gives a BRMIX warning, as it starts from neutral atoms. Every run is a single point at a structure that r²SCAN relaxed in our DFT code, in a cell that a learned potential had quenched. A defect's structure is a minimum from a search about one site. It needn't be the lowest there, nor its charge the stable one. The cell has one defect for about 100 O, and a uniform background cancels any charge. Its O are matched to the perfect film's by the least movement, which also names any vacant site, and a distance from the defect is from the nearest of that site and its H. r²SCAN and LAK are meta-GGAs, and HSE06 is a screened hybrid. A shift is a core electron's binding energy, as XPS sees it, less its element's mean in the perfect cell. An initial-state shift has no hole, and is that of the depth of r²SCAN's 1s level, for the metals too. A shift with the hole comes from the cost in total energy of taking an electron from one atom's O 1s, In 3d, Ga 2p or Zn 2p shell and out of the cell, while the valence electrons relax, without spin, and the atoms and the other core electrons are held. That cost less the 1s level's depth is set against its mean over eight O, or two atoms of that metal, drawn at random from the perfect cell, and the difference is added to the initial-state shift. A defect's cell is aligned with the perfect one on the levels of the half of the atoms that lie furthest from the defect. The atoms described are any hydroxyl's O, the nearest metal to any H on metal and, where electrons are trapped, the nearby metal or pair of metals whose spheres gain most s electrons in r²SCAN. Beside an H, those must also match the metals that hold the electrons in our DFT code. If that leaves no O or no metal, the most changed one is added, which is that within 4 Å whose 1s level the defect moves most, up or down. In, Ga and Zn count as bonded to O within 2.65, 2.35 and 2.5 Å, and to H within 2.45, 2.2 and 2.25, and H to O within 1.3.", "film's_making": "The film is modelled by 8 cubic, periodic and stoichiometric cells of 174 atoms, with no surface and no hydrogen of their own. A learned potential cooled each from a melt, at 10 K/ps from 1,900 to 700 K, at no pressure. r²SCAN relaxed the cells to zero pressure, though a cube keeps a shear stress of about 1 GPa, and aged them: it put a vacancy (neutral, and +2) or a proton at each O, or a hydride beside each metal atom, relaxed, undid that and relaxed again, and kept any form that was over 0.04 eV lower with no O–O or metal–metal bond. A wider search can still find lower ones. A sputtered or ALD film isn't made so, and its structure may differ.", "known_errors": "An initial-state shift can have the wrong sign beside a defect: in our first 450 or so defects, r²SCAN's hole added 0.4 to 1.0 eV at a hydroxyl, and took 0.3 to 1.0 eV from a metal with trapped electrons, 0.2 ± 0.1 from a hydride's metal and 0.1 ± 0.2 from an O beside a vacancy. Beside a charged defect that was alone, with no free carriers, the shifts would be roughly 0.2 eV higher for each positive charge and lower for each negative one, which can be 100% of them, and that isn't added. The few drawn atoms leave the zero of the shifts with a hole unsure by about 0.04 eV, or 8% of a shift of 0.5 eV. In five defects' cells, a cutoff of 600 eV or four k-points moved r²SCAN's shifts by at most 0.01 eV, or 2% of their mean size. Between gases, such shifts were within about 5% of those of PySCF with all electrons, though each metal had only two or three gases. No larger cell was tried, and no second code has repeated a film.", "lab_check": "Against hydroxyls' measured O 1s shifts in eight crystalline hydroxides and oxyhydroxides, r²SCAN's were 14% (0.16 eV) off on average, mostly too small, which passes our bar of 25%. LAK's and HSE06's were 12% off. In amorphous InGaZnO₄, ZnGa₂O₄ and ZnAl₂O₄, seven separations of O 1s from a metal's line, less the same in that metal's own oxide, were 92% (0.23 eV) off in r²SCAN, which misses that bar, though the sources themselves scatter by 0.1 to 0.3 eV. The shifts of metal–metal bonds in GaSe and InSe had the right sign and were 33% too small, but are too few for a test. No shift at a vacancy or a hydride was checked.", "series": "XPS shifts: oxygen vacancies in amorphous In–Ga–Zn oxide (In:Ga:Zn = 2:3:1)", "cell": {"name": "cell 2, site 93", "atoms_with_no_defect": "In24 Ga36 Zn12 O102", "side_Å": 12.98, "film's_density_g/cm³": 5.81}, "charge": "0", "metals_about_the_vacant_site_in_the_perfect_film": "InGa2", "atoms_within_4_Å_of_the_defect_or_described_below,_by_their_numbers_in_this_cell,_xyz_in_Å": "the vacant site: 0.00 0.00 0.00; In 9: -0.47 1.29 -0.17; Ga 47: -0.15 -0.20 1.97; O 90: -0.12 0.36 -2.10; Ga 49: -0.87 -1.30 -1.94; O 110: -2.32 -1.20 -0.81; O 158: 1.21 -1.60 1.88; O 86: -1.82 0.94 1.98; O 130: -0.19 -2.81 -1.19; O 118: -2.43 1.83 -0.84; O 93: 1.11 0.89 2.84; O 98: 3.29 0.03 0.43; O 164: -0.22 3.19 1.03; Zn 66: -1.60 -3.08 0.21; O 138: 1.78 2.73 -1.23; Ga 26: 2.72 -0.50 2.13; In 17: 1.53 1.36 -2.85; Ga 40: -3.43 0.28 -0.91; Zn 61: 3.13 1.79 -0.12; O 171: 2.70 -2.49 -0.48; O 141: -1.01 -1.10 3.40; Zn 60: 1.18 2.73 2.34", "about_this_form": ["In r²SCAN this form's highest filled level lies 0.3 to 0.7 eV under the conduction edge. "], "atoms": [{"line": "O 1s of atom 138", "is": "the most changed O within 4 Å", "neighbours_(and_how_many_O_each_metal_has)": "Ga at 1.95 Å (5 O), Zn at 1.99 Å (4 O), In at 2.13 Å (6 O)", "from_the_defect_Å": 3.48, "in_the_perfect_film": "Zn at 2.00 Å (4 O), Ga at 2.05 Å (5 O), In at 2.15 Å (6 O), In at 2.32 Å (6 O)", "moved_from_there_Å": 0.17, "initial-state_shift_in_r²SCAN_eV": 0.12, "of_which_the_change_from_the_perfect_film_eV": -0.43, "shift_with_the_hole_eV": {"r²SCAN": -0.15, "LAK": -0.14, "HSE06": -0.18}}, {"line": "In 3d of atom 9", "is": "a metal with a share of the trapped electrons", "neighbours": "O at 2.14, 2.18, 2.26 and 2.56 Å; nearest metal Ga at 2.63 Å", "from_the_defect_Å": 1.39, "in_the_perfect_film": "O at 2.09, 2.10, 2.17, 2.22, 2.32 and 2.36 Å; nearest metal In at 3.09 Å", "moved_from_there_Å": 0.84, "s_electrons_gained_in_r²SCAN": 0.2, "initial-state_shift_in_r²SCAN_eV": 0.14, "of_which_the_change_from_the_perfect_film_eV": 0.1, "shift_with_the_hole_eV": {"r²SCAN": -0.58, "LAK": -0.57, "HSE06": -0.66}}, {"line": "Ga 2p of atom 47", "is": "a metal with a share of the trapped electrons", "neighbours": "O at 1.88, 1.89, 1.96 and 2.02 Å; nearest metal In at 2.63 Å", "from_the_defect_Å": 1.99, "in_the_perfect_film": "O at 1.85, 1.90, 1.92, 1.96 and 2.02 Å; nearest metal Ga at 2.90 Å", "moved_from_there_Å": 0.16, "s_electrons_gained_in_r²SCAN": 0.07, "initial-state_shift_in_r²SCAN_eV": -0.1, "of_which_the_change_from_the_perfect_film_eV": 0.37, "shift_with_the_hole_eV": {"r²SCAN": -0.69, "LAK": -0.79, "HSE06": -0.78}}], "other_atoms_within_4_Å": {"columns": "the atom (and its neighbours), its distance from the defect in Å, its initial-state shift in r²SCAN, and the change in that from the perfect film, in eV", "rows": ["O 90 (In2Ga, was In3Ga) 2.13 -0.06 -0.12", "Ga 49 (4 O, was 5 O) 2.49 -0.25 0.20", "O 110 (Ga2Zn) 2.74 -0.23 0.34", "O 158 (Ga3) 2.75 -0.41 0.31", "O 86 (In3Ga, was In2Ga) 2.85 -0.47 0.20", "O 130 (Ga2Zn) 3.05 -0.24 0.31", "O 118 (In2Ga) 3.15 -0.11 -0.11", "O 93 (Ga2Zn2) 3.18 0.03 -0.06", "O 98 (Ga2Zn) 3.32 -0.30 0.05", "O 164 (In3Zn) 3.36 0.34 -0.22", "Zn 66 (4 O) 3.48 -0.21 0.09", "Ga 26 (5 O) 3.49 -0.19 0.15", "In 17 (6 O) 3.51 -0.18 -0.12", "Ga 40 (4 O) 3.56 -0.16 0.07", "Zn 61 (4 O) 3.61 -0.16 -0.07", "O 171 (Ga3) 3.70 -0.83 0.01", "O 141 (InGa2) 3.71 -0.07 0.10", "Zn 60 (4 O) 3.79 0.21 -0.06"]}, "initial-state_shifts_in_r²SCAN_of_the_cell's_101_O": {"mean_change_from_the_perfect_film_of_the_12_within_4_Å_eV": 0.03, "greatest_eV": {"here": 0.99, "at_the_same_sites_in_the_perfect_film": 1.0}, "number_over_+0.8_eV": {"here": 1, "at_the_same_sites_in_the_perfect_film": 1}}, "mean_seconds_for_one_hole_on_16_vCPUs,_with_the_last_two_starting_from_r²SCAN's_orbitals": {"the start in PBEsol": 274, "r²SCAN": 454, "LAK": 580, "HSE06": 3041}, "run_times": ["r²SCAN ground state, with core levels and field gradients, in VASP, 2 runs (173 to 174 atoms): 697 to 1,585 s each on 16 vCPUs (AMD EPYC, Intel Xeon).", "single points with a core hole in r²SCAN, then LAK, then HSE06, in VASP, 3 runs (173 atoms): 3,650 to 5,550 s each on 16 vCPUs (AMD EPYC, Intel Xeon).", "LAK ground state, with core levels and field gradients, in VASP (173 atoms): 1,102 s on 16 vCPUs (AMD EPYC).", "HSE06 ground state, with core levels and field gradients, in VASP (173 atoms): 3,109 s on 16 vCPUs (Intel Xeon)."]}